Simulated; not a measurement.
{"formula": "Ac3Al2MoO9", "space_group": "P-3m1", "property": "relaxed structure and formation energy", "method": {"name": "r²SCAN+U (U = 2.7 eV on Mo)", "program": "our DFT code", "known_error": "On oxides and halides with a U in our tests, it missed measured formation enthalpies by 0.03 eV per atom and volumes by 1% on average."}, "notes": ["A learned potential took the relaxation's first steps, and DFT finished it. No distortion of lower symmetry was looked for, except any that an order of spins or orbitals brings, so the crystal may be unstable against one.", "The values with spin–orbit coupling rest on a further run, with no atom moved and the spins started along c. All the others leave it out.", "The hull is built from a list of measured and predicted phases of these elements, in the same method. Most of those were relaxed by a learned potential and then loosely by DFT, which in a few left the potential's cell as it was.", "The energies of the metals with a U, and of O₂, F₂ and Cl₂, each have a shift that is fitted to measured formation enthalpies.", "A label such as Ac1 counts that element's sites, in the structure's order.", "The formation energy is relative to fcc Al, fcc Ac, Mo's fitted energy and O₂'s fitted energy.", "Our list of phases has no other structure of this formula, so none was compared.", "In r²SCAN+U, our DFT code puts Mo₂O₃, of which our lists have no measured sample, 0.2 eV per Mo below a mixture of Mo and MoO₂, with the metal at its fitted energy. VASP, whose U acts on other orbitals, puts it 0.1 eV above. So the energy of a reaction in which trivalent Mo changes its valence is unsure by a few tenths of an eV per Mo, which can bear on the energy above the hull. The U also works against Mo–Mo bonds, and removes the pairs of MoO₂'s measured structure.", "Actinium has no stable isotope, so this crystal is radioactive.", "Its gap is called direct or indirect in the zone of the magnetic cell, which is twice as large as the crystal's primitive cell and folds its bands.", "The gap in r²SCAN+U may be too narrow, but a U on Mo or W can also open a gap in a crystal that is really a metal.", "r²SCAN+U can choose the wrong magnetic order, or give one to a crystal that really has none."], "caution": "Some of these results are doubtful; see the notes after them.", "structure": {"cell": {"a": 5.563, "c": 6.866}, "sites": [["Al", "2d", "1/3", "2/3", 0.16], ["Ac", "1a", 0, 0, 0], ["Ac", "2d", "1/3", "2/3", 0.6725], ["Mo", "1b", 0, 0, 0.5], ["O", "3e", 0.5, 0, 0], ["O", "6i", 0.1741, 0.8259, 0.3198]], "relaxed_in": "r²SCAN+U (U = 2.7 eV on Mo)", "before_relaxation": {"source": "a calculated one from the Alexandria database", "space_group": "P-3m1", "cell": {"a": 5.602, "c": 6.936}, "sites": [["Al", "2d", "1/3", "2/3", 0.1601], ["Ac", "1a", 0, 0, 0], ["Ac", "2d", "1/3", "2/3", 0.6751], ["Mo", "1b", 0, 0, 0.5], ["O", "3e", 0.5, 0, 0], ["O", "6i", 0.1741, 0.8259, 0.3182]]}}, "values": {"formation_energy_eV_per_atom": -3.413, "energy_above_hull_meV_per_atom": 26, "band_gap_eV": 2.64, "gap_is_direct": false, "least_direct_gap_eV": 2.98, "density_g_per_cm3": 8.8, "volume_Å3_per_atom": 12.27, "magnetic_order": "antiferromagnetic", "kind_of_order_is_decided_in_this_method": true, "net_moment_μB_per_formula_unit": 0.0, "formation_energy_with_spin_orbit_eV_per_atom": -3.407, "band_gap_with_spin_orbit_eV": 2.65, "dimensions_of_bonding": 3, "is_polar": false, "nearest_neighbours_Å": {"Al–O": 1.89, "Mo–O": 2.08, "Ac–O": 2.76}, "neighbours": {"Al": "6 O (3 at 1.89 and 3 at 1.95 Å) [AlO₆ octahedron]", "Ac1": "12 O (6 at 2.76 and 6 at 2.78 Å) [AcO₁₂ cuboctahedron]", "Ac2": "12 O (3 at 2.76, 6 at 2.78 and 3 at 2.87 Å) [AcO₁₂ cuboctahedron]", "Mo": "6 O at 2.08 Å [MoO₆ octahedron]", "O1": "2 Al at 1.95 Å (180° apart) and 4 Ac (2 at 2.76 and 2 at 2.78 Å)", "O2": "1 Al at 1.89 Å, 1 Mo at 2.08 Å (Al–O–Mo 179°) and 4 Ac (1 at 2.76, 2 at 2.78 and 1 at 2.87 Å)"}, "shortest_distances_of_other_pairs_Å": {"Al–Ac": 3.35, "Ac–Mo": 3.42, "Al–Al": 3.89, "Ac–Ac": 3.92, "Al–Mo": 3.97}, "lowest_mixture_of_other_formulas": [{"formula": "AcAlO3", "space_group": "Pm-3m", "share_of_atoms": 0.667, "formation_energy_eV_per_atom": -3.686, "structure_is_from": "the Materials Project"}, {"formula": "AcMoO3", "space_group": "Pnma", "share_of_atoms": 0.333, "formation_energy_eV_per_atom": -2.944, "structure_is_by_analogy": true}], "energy_above_that_mixture_meV_per_atom": 26}, "notes_on_the_results": {"notes": ["Through its 6 O, Al shares faces with 8 Ac, and corners with 3 Al (Al–O–Al 180°) and 3 Mo. Through its 12 O, Ac1 shares faces with 6 Al, 6 Ac and 2 Mo, and corners with 12 Ac. Through its 12 O, Ac2 shares faces with 5 Al, 6 Ac and 3 Mo, and corners with 12 Ac. Through its 6 O, Mo shares faces with 8 Ac, and corners with 6 Al.", "A non-collinear magnetic order, of which none was calculated, is likely to be lower.", "Occupations of the d shells' natural orbitals, out of 1 for each spin, with U = 2.7 eV on Mo: Mo, majority 0.97 × 2, 0.96, 0.29 × 2 and minority 0.26 × 2, 0.13 × 3."]}, "run_times": {"relaxation_and_ground_state": ["The learned potential PET-MAD, first guess at the structure, which DFT may not use (15 atoms): 22 s on 4 vCPUs (Intel Xeon).", "Our DFT code, r²SCAN+U single point, 6 runs: from 6 s (15 atoms, 36 k-points, light settings) to 57 s (30 atoms, 18 k-points, spin-polarised, light settings) on 4 vCPUs (Intel Xeon), summing to 2.8 min.", "Our DFT code, r²SCAN+U single point, 3 runs (spin-polarised): from 12 s (30 atoms, 24 k-points, light settings) to 1.9 min (30 atoms, 144 k-points) on 16 vCPUs (Intel Xeon), summing to 2.5 min.", "Our DFT code, r²SCAN+U relaxation (15 atoms, 4×4×4 k-mesh, spin-polarised, 8 steps): 58 s on 16 vCPUs (Intel Xeon).", "Our DFT code, r²SCAN+U single point with band energies, 4 runs (30 atoms, spin-polarised): from 37 s (24 k-points, bands at 12 k-points) to 2.1 min (144 k-points, bands at 75 k-points) on 16 vCPUs (Intel Xeon), summing to 6.1 min.", "Our DFT code, r²SCAN+U+SOC single point with band energies (30 atoms, 24 k-points, bands at 12 k-points): 5.0 min on 16 vCPUs (Intel Xeon).", "Together these used 4.1 vCPU-hours."]}}